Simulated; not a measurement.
{"formula": "BaCo3V2O8(OH)2", "space_group": "R-3m", "property": "lattice thermal conductivity", "of": {"temperature_K": 600}, "method": {"name": "the phonons' Boltzmann equation with three-phonon, four-phonon and isotope scattering but none by spins, and wave-like tunnelling between branches, on forces from r²SCAN+U", "program": "The DFT code, phono3py 4.13 and FourPhonon 1.3, with our own scripts for the force constants", "known_error": "Our test against measurement left out runs that failed such a check."}, "notes": ["An element's sites are numbered in the order in which the structure lists them.", "Wavevectors q are in the reciprocal axes of the conventional cell.", "The remaining notes are on the crystal's structure and ground state.", "In our tests on oxides, the gap in r²SCAN with a U missed measured ones by 0.5 eV on average, and was about as often too wide as too narrow.", "r²SCAN+U can choose the wrong magnetic order, or give one to a crystal that really has none."], "caution": "Some of these results are doubtful; see the notes after them.", "structure": {"cell": {"a": 5.911, "c": 21.1}, "sites": [["Ba", "3a", 0, 0, 0], ["Co", "9d", 0.5, 0, 0.5], ["V", "6c", 0, 0, 0.4134], ["O", "6c", 0, 0, 0.2126], ["O", "6c", 0, 0, 0.3345], ["O", "18h", 0.162, 0.838, 0.5612], ["H", "6c", 0, 0, 0.2596]], "relaxed_in": "r²SCAN+U (U = 2.3 eV on Co and 1 eV on V)", "starting_structure": "a measured one from the Crystallography Open Database"}, "values": {"conductivity_W_per_m_K": null}, "ground_state": {"method": "r²SCAN+U", "program": "dft", "energy_above_hull_meV_per_atom": 0, "magnetic_order": "antiferromagnetic"}, "notes_on_the_results": {"notes": ["Those differ slightly, which adds to the error of any difference between the runs, and can by itself fail a check.", "The conductivity isn't settled, since the fitted force constants miss the harmonic forces by 56.9%, where the limit is 15%. That is a failure of the fit, which in a magnet or a metal can come of the electrons changing their state as the atoms move.", "Its phonons' widths are on average 9.1% of their frequencies, where we trust this perturbation theory only up to 8%. Without four-phonon scattering, whose calculated rates are unsure once they are so high, the mean width would be 6.0%. The solution itself came to 1.04 W/(m K), as a mean over directions. That and the figures below may be far off, and count as no values. In our tests, crystals that were too anharmonic mostly came out at 0.4 to 0.9 times their measured conductivities, but CuI at 4 times. The force constants were fitted to the forces in 40 randomly displaced supercells, with Born charges found by perturbation theory with PBEsol+U, on the crystal as relaxed in that, with a U of 3.32 eV on Co and 2.4 eV on V.", "By direction, the solution came to 1.15 W/(m K) in the plane of a and b, and 0.81 along c.", "The forces are those of the antiferromagnetic state that was calculated, at 0 K. Its spins or orbitals then have less symmetry than the crystal, so the fit averages the force constants over their domains, and misses the harmonic forces by 56.9%. Heat that the spins carry is left out, and so is their scattering of phonons. That scattering would lower the lattice's part, above all where the spins are disordered. In our test at 300 K, MnF₂, MnO and MnTe, and NiO and Fe₂O₃ with a U, came out at 0.7 to 1.4 times their measured conductivities, but Cr₂O₃ at 3.4 times.", "The heat capacity is 3.04 MJ/(m³ K). In displacements as large as classical thermal motion's, the cubic forces are 23% of the harmonic ones. The strongest bonds set that figure, which says little of a loosely held atom. Over all the modes, most of which carry little heat, the phonons' widths are on average 9.1% of their frequencies, and would be 6.0% without four-phonon scattering. Four-phonon collisions make 15% of the scattering of those that carry the heat.", "Half of the heat is carried by phonons below 75 cm⁻¹, and nine tenths below 800, in a spectrum that reaches 3153 and whose widest gap runs from 1025 to 3054. Half is carried by free paths of over 2.1 nm, in modes that hold 1.9% of the heat capacity. Half is carried by phonons that are faster than 2.1 km/s, and half by those that live longer than 1.1 ps. These medians follow whichever modes still carry the heat, so more scattering can raise them.", "By frequency, in steps of 100 cm⁻¹ from zero, the shares of the heat are 59, 16, 6, 3, 1, 2, 0, 4, 3 and 7%. By branch, counted from the lowest at each wavevector, the first 6 carry 7, 16, 10, 14, 10 and 3%, and the other 48 together 40%.", "These are the 8 modes with the largest shares of the heat on this mesh of 441 wavevectors, each with its number of equivalent wavevectors, its frequency, speed and lifetime, and their joint share: branch 4 at q = (1/7, 0, 0), ×6, 48 cm⁻¹, 3.5 km/s, 3.6 ps, 4.2%; branch 2 at q = (0, 1/7, 1/3), ×6, 34 cm⁻¹, 2.9 km/s, 5.6 ps, 3.6%; branch 2 at q = (1/7, 0, 0), ×6, 28 cm⁻¹, 2.3 km/s, 7.2 ps, 3.6%; branch 1 at q = (1/7, 0, 0), ×6, 27 cm⁻¹, 2.8 km/s, 4.0 ps, 2.9%; branch 5 at q = (0, 1/7, 1/3), ×6, 62 cm⁻¹, 4.0 km/s, 2.0 ps, 2.4%; branch 2 at q = (1/7, 0, 1/3), ×6, 35 cm⁻¹, 3.0 km/s, 3.2 ps, 2.2%; branch 1 at q = (0, 1/7, 1/3), ×6, 29 cm⁻¹, 1.9 km/s, 5.9 ps, 1.6%; branch 5 at q = (0, 1/7, 2/3), ×6, 74 cm⁻¹, 4.0 km/s, 1.5 ps, 1.4%. The modes nearest Γ also stand for the longer waves that the mesh misses, so their shares, and those of the lowest frequencies, depend on the mesh.", "It would be 12% higher without four-phonon scattering, the same with one isotope of each element, and the same by relaxation times, which treat every collision as resisting the flow. Tunnelling between modes gives 44% of it, or 0.45 W/(m K), which is left out of the shares of the heat above. Our own correction for the longest sound waves, which phono3py's mesh samples poorly, gives 6% of the conductivity. In grains of 100 nm, whose walls scatter every phonon, it is 1.01 W/(m K), or 97% as much. That includes 0.45 W/(m K) of tunnelling, which was calculated again with the walls' scattering added to the modes' widths. Of the heat in those grains, tunnelling aside, half is carried below 75 cm⁻¹ and nine tenths below 803, and the lowest three branches carry 32%. With tunnelling, the conductivity within such a grain is 1.12 W/(m K) along a, 1.12 along b and 0.79 along c. Tunnelling isn't calculated again for the mean values without four-phonon scattering and with one isotope of each element, but is held at 0.45 W/(m K).", "By the fitted force constants, the lowest optical mode at Γ is 34 cm⁻¹, moving the atoms mostly perpendicular to c, with 60% of its kinetic energy on Ba and 28% on O (23% on O2); and the lowest mode of the waves that double the cell, at q = (0, 0, 3/2), is 38 cm⁻¹, moving the atoms mostly perpendicular to c, with 89% of its kinetic energy on Ba. Under 40 cm⁻¹ the fit can be off by tens of cm⁻¹, and can hide a weak instability. A mode can be low because its atoms are heavy, so these shares needn't show which atom is held most loosely.", "At 600 K its phonons are strongly damped. Heat then also shifts their frequencies, which is left out, and can change the value by a third or more. Hydrogen's zero-point motion is large, and its effect on the force constants is left out. In our test, r²SCAN gave LiH 1.5 times its measured conductivity, and NaH 3 times a pressed pellet's.", "Its harmonic spectrum, by frozen waves, leaves it unsettled whether any mode is imaginary. The lowest came out at 8i cm⁻¹ at Γ."]}, "run_times": {"this_property": ["Drawing of randomly displaced supercells: 3 s on 4 vCPUs (Intel Xeon).", "r²SCAN+U single point, 39 runs (spin-polarised): from 98 s (108 atoms, 4 k-points) to 26 min (180 atoms, 6 k-points) on 16 vCPUs (AMD EPYC), summing to 5.0 h.", "r²SCAN+U single point, with its SCF unconverged, 5 runs (spin-polarised): from 15 min (144 atoms, 2 k-points) to 2.5 h (180 atoms, 6 k-points) on 16 vCPUs (AMD EPYC), summing to 4.0 h.", "r²SCAN+U single point, 5 runs (spin-polarised): from 21 min (144 atoms, 2 k-points) to 3.0 h (180 atoms, 6 k-points) on 32 vCPUs, summing to 6.0 h.", "PBEsol+U single point, 3 runs (36 atoms, spin-polarised): from 23 s (24 k-points) to 85 s (96 k-points) on 16 vCPUs (AMD EPYC), summing to 2.4 min.", "PBEsol+U search for the lowest filling of the orbitals (36 atoms, 8 k-points, spin-polarised, light settings): 11 min on 4 vCPUs (AMD EPYC).", "PBEsol+U relaxation (36 atoms, 24 k-points, spin-polarised, 12 steps): 2.5 min on 16 vCPUs (AMD EPYC).", "PBEsol+U single point with band energies, 2 runs (36 atoms, 96 k-points, spin-polarised): 72 s (bands at 47 k-points) and 79 s (bands at 65 k-points) on 16 vCPUs (AMD EPYC).", "PBEsol+U DFPT permittivity and Born charges with their ground state (36 atoms, 36 k-points, 96-point k-mesh for the field's response in a reduced basis, spin-polarised): 16 min on 16 vCPUs (AMD EPYC).", "phono3py and FourPhonon, phonon Boltzmann transport with three-phonon scattering and randomly sampled four-phonon processes, after a fit of force constants to given forces (18 atoms, 441 three-phonon q-points): 4.8 min on 16 vCPUs (AMD EPYC).", "Together these used 347 vCPU-hours."]}}